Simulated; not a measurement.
{"series": "Mn on W's site in different crystals", "what_changes": "the host, in order of its band gap", "about": "These values are gathered from the members' own records, and the series may have further members that aren't given here. A pair of members is compared in the methods that have both. The methods disagree on it if two put it in opposite orders, each by more than any stated margin, and it's otherwise too close to tell if one is within that margin. Signs are counted likewise. A percentage is null where the mean size is within the margin. Agreement between methods doesn't show that they're right.", "quantities": [{"quantity": "the donor level, at which it stops being positive, in eV below the conduction-band bottom", "methods_and_checks": ["Each member is one guest atom in a supercell at one k-point, corrected for the cell's size, and usually by a larger cell in r²SCAN, which in narrow gaps has four. With VASP its structures were searched for in PBEsol and relaxed in r²SCAN, with rVV10 where that is named. The hybrids HSE06 and DD-RSH-CAM, in our DFT code, start mainly from those and from each other's, and r²SCAN's levels are set against HSE06's band edges, so the three aren't independent. Spin–orbit coupling is left out. Where an element has several sites, members may be on different ones. A value that isn't settled is left out, and the members' own records have further doubts. On 104 measured levels r²SCAN was 14% of the gap off on average, which passed our mark. It missed on 3d metals on a site and in Ge. On 105 measured levels HSE06 was 13% of the gap off on average, which passed our mark. It missed on 3d metals on a site, on interstitials and in Ge. On 98 measured levels DD-RSH-CAM was 16% of the gap off on average, which passed our mark. It missed on 3d metals on a site, on interstitials, in Ge, on single acceptors, on interstitial hydrogen and on 3d metals. The tests of the method as it's run here weren't blind: the calculation, and our rules for which values count, were refined after results on those cases had been seen, though nothing was fitted to them. In earlier blind tests against measurement, all three passed our mark on hydrogen and missed it on single donors, and r²SCAN passed it on 3d metals and missed it on single acceptors. A level in the gap is never negative, so the tally of signs says nothing here."], "members": [{"member": "WSe2 (P6_3/mmc)", "HSE06": 1.12, "DD-RSH-CAM": 1.39}, {"member": "WS2 (P6_3/mmc)", "note": "None was found in DD-RSH-CAM.", "r²SCAN+rVV10": 1.26, "HSE06": 1.53}, {"member": "WO3 (P2_1/c)", "note": "It is (+1/−2) in each method.", "r²SCAN": 1.7, "HSE06": 1.64, "DD-RSH-CAM": 1.56}]}, {"quantity": "the acceptor level, at which it turns negative, in eV above the valence-band top", "methods_and_checks": ["Each member is one guest atom in a supercell at one k-point, corrected for the cell's size, and usually by a larger cell in r²SCAN, which in narrow gaps has four. With VASP its structures were searched for in PBEsol and relaxed in r²SCAN, with rVV10 where that is named. The hybrids HSE06 and DD-RSH-CAM, in our DFT code, start mainly from those and from each other's, and r²SCAN's levels are set against HSE06's band edges, so the three aren't independent. Spin–orbit coupling is left out. Where an element has several sites, members may be on different ones. A value that isn't settled is left out, and the members' own records have further doubts. On 104 measured levels r²SCAN was 14% of the gap off on average, which passed our mark. It missed on 3d metals on a site and in Ge. On 105 measured levels HSE06 was 13% of the gap off on average, which passed our mark. It missed on 3d metals on a site, on interstitials and in Ge. On 98 measured levels DD-RSH-CAM was 16% of the gap off on average, which passed our mark. It missed on 3d metals on a site, on interstitials, in Ge, on single acceptors, on interstitial hydrogen and on 3d metals. The tests of the method as it's run here weren't blind: the calculation, and our rules for which values count, were refined after results on those cases had been seen, though nothing was fitted to them. In earlier blind tests against measurement, all three passed our mark on hydrogen and missed it on single donors, and r²SCAN passed it on 3d metals and missed it on single acceptors. A level in the gap is never negative, so the tally of signs says nothing here."], "members": [{"member": "WSe2 (P6_3/mmc)", "r²SCAN+rVV10": 0.86, "HSE06": 0.78, "DD-RSH-CAM": 0.59}, {"member": "WS2 (P6_3/mmc)", "note": "It isn't settled in HSE06.", "r²SCAN+rVV10": 0.85, "DD-RSH-CAM": 0.45}, {"member": "WO3 (P2_1/c)", "note": "It is (+1/−2) in each method.", "r²SCAN": 1.41, "HSE06": 1.53, "DD-RSH-CAM": 2.3}], "agreement": {"margin": 0.05, "all methods": {"on_each_member's_sign": {"agree": 3, "disagree": 0}, "on_each_pair's_order": {"agree": 1, "disagree": 0, "too_close_to_tell": 1}}, "r²SCAN+rVV10 against DD-RSH-CAM": {"on_each_member's_sign": {"agree": 2, "disagree": 0}, "on_each_pair's_order": {"agree": 0, "disagree": 0, "too_close_to_tell": 1}, "mean_difference": 0.335, "mean_absolute_difference_as_percent_of_the_mean_size": 64.4, "mean_absolute_difference_in_changes_between_members_as_percent_of_their_mean_size": 92.9}, "HSE06 against DD-RSH-CAM": {"on_each_member's_sign": {"agree": 2, "disagree": 0}, "on_each_pair's_order": {"agree": 1, "disagree": 0}, "mean_difference": -0.29, "mean_absolute_difference_as_percent_of_the_mean_size": 33.2, "mean_absolute_difference_in_changes_between_members_as_percent_of_their_mean_size": 56.1}}}, {"quantity": "formation energy from the elements at 0 K, with the Fermi level in mid-gap, in eV", "methods_and_checks": ["The guest comes from its element at 0 K, and any atom that it replaces returns to its own, so no compound limits their chemical potentials. The Fermi level is in the middle of HSE06's gap, and each method has its own lowest charge there. The elements have r²SCAN's structures and magnetic orders in each method, but for weak moments and moves worth under 0.05 eV, and any change that r²SCAN found in a larger supercell is added in each. Unless it's noted otherwise, the r²SCAN and rev-vdW-DF2 values are VASP's, shifted by our DFT code's difference from it on single points in r²SCAN. The HSE06 value comes from the same code and supercells as its levels, with no dispersion forces. The rev-vdW-DF2 value comes from single points in VASP on r²SCAN's structures and spins, at each charge within 0.5 eV of the lowest in r²SCAN. HSE06's and rev-vdW-DF2's formation energies haven't been checked against measurements."], "members": [{"member": "WSe2 (P6_3/mmc)", "note": "HSE06's value rests on elemental Mn and W, and a hybrid is poorly suited to a magnetic metal.", "r²SCAN+rVV10": 1.37, "HSE06": 1.77, "rev-vdW-DF2": 1.08}, {"member": "WS2 (P6_3/mmc)", "r²SCAN+rVV10": 1.99, "rev-vdW-DF2": 1.59}, {"member": "WO3 (P2_1/c)", "note": "The charge in mid-gap is −2 in r²SCAN, −2 in HSE06, −1 in rev-vdW-DF2. HSE06's value rests on elemental Mn and W, and a hybrid is poorly suited to a magnetic metal. The shift of VASP's values is 0.22 eV upwards.", "r²SCAN": 5.24, "HSE06": 5.37, "rev-vdW-DF2": 5.08}], "agreement": {"margin": 0.1, "all methods": {"on_each_member's_sign": {"agree": 3, "disagree": 0}, "on_each_pair's_order": {"agree": 2, "disagree": 0}}, "r²SCAN+rVV10 against rev-vdW-DF2": {"on_each_member's_sign": {"agree": 2, "disagree": 0}, "on_each_pair's_order": {"agree": 1, "disagree": 0}, "mean_difference": 0.345, "mean_absolute_difference_as_percent_of_the_mean_size": 25.8, "mean_absolute_difference_in_changes_between_members_as_percent_of_their_mean_size": 21.6}, "HSE06 against rev-vdW-DF2": {"on_each_member's_sign": {"agree": 2, "disagree": 0}, "on_each_pair's_order": {"agree": 1, "disagree": 0}, "mean_difference": 0.49, "mean_absolute_difference_as_percent_of_the_mean_size": 15.9, "mean_absolute_difference_in_changes_between_members_as_percent_of_their_mean_size": 10.0}}}]}